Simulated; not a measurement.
{"formula": "Y2Ti2O7", "space_group": "Fd-3m", "property": "Bader charges", "method": {"name": "r²SCAN, with Bader's analysis of the density", "program": "our DFT code", "known_error": "In our tests on over 100 crystals, our DFT code's and VASP's mean charges of an element differed by 0.01 e in the median, and by about 0.3 e at most, in perchlorates, where our DFT code's match a calculation with all the electrons."}, "notes": ["Sites are numbered by element in the order of the structure's list, and are given only where an element's atoms differ by 0.05 e or more.", "A Bader charge is not an oxidation state: in a salt it's usually smaller, and in an alloy it also counts how the atoms share the space.", "Our own script averages the atoms' charges, and gives any maximum of the density on a bond between two like atoms of a non-metal or metalloid to those atoms.", "The remaining notes are on the crystal's structure and ground state.", "A real form can lie above another if it is made at high pressure or temperature. DFT can also misrank two forms, as r²SCAN puts rutile above anatase, and hcp Co above bcc.", "In a wide-gap oxide of Ti, V, Nb, Ta, Mo or W, the gap in r²SCAN is typically 0 to 15% below the measured edge of absorption, by our tests."], "values": {"mean_charges_e": {"Y": 2.27, "Ti": 2.39, "O": -1.33}, "charges_of_unlike_sites_e": {"O1": -1.45, "O2": -1.31}, "mean_basin_volumes_Å3": {"Y": 12.2, "Ti": 6.8, "O": 13.0}}, "structure": {"origin_choice": 2, "cell": {"a": 10.095}, "sites": [["Y", "16c", 0, 0, 0], ["Ti", "16d", 0.5, 0.5, 0.5], ["O", "8a", 0.125, 0.125, 0.125], ["O", "48f", 0.4204, 0.125, 0.125]], "relaxed_in": "r²SCAN", "starting_structure": "a measured one from the Crystallography Open Database"}, "ground_state": {"method": "r²SCAN", "program": "our DFT code", "energy_above_hull_meV_per_atom": 9, "magnetic_order": "none"}, "notes_on_the_results": {"notes": ["The remaining notes are on the crystal's structure and ground state.", "The crystal lies 9 meV per atom above another structure of this formula, one built by analogy with a form of Nd₂Ti₂O₇, in space group P2_1."]}, "run_times": {"this_property": ["Our DFT code, r²SCAN single point with Bader charges (22 atoms, 6×6×6 k-mesh): 12 s on 4 vCPUs (AMD EPYC)."]}}